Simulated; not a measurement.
{"formula": "TaVO4", "space_group": "P2/c", "property": "surface energy and band edges", "of": {"face": "(0 1 0)", "termination": "2 O, with V at 0.20 Å beneath it as cut"}, "method": {"name": "r²SCAN+U (U = 1 eV on V) on a slab, with HSE06 for the band edges that are marked so", "program": "dft", "known_error": "Magnets with a gap are untested, and on ten faces of other crystals ionisation energies were on average 0.8 eV too low in r²SCAN and 0.4 eV off in HSE06, and up to 1.7 and 1.1 too low. No slab in those tests had a U."}, "notes": ["The slab was started in the crystal's magnetic order, and no other was tried at the face.", "The band edges are the crystal's own, and leave out the face's states in the gap.", "The moments are sizes, for each element's outermost atoms, however deep those lie. Each is within a sphere whose radius is about 0.4 of its atom's shortest bond, so a change in that bond at the face changes the value by that alone.", "The cut breaks 17.0 V–O (2.01 Å) bonds per nm², for the two new faces together.", "The slab is bare and stoichiometric. A learned potential (PET-OMat) chose its cut and starting positions, from which r²SCAN+U relaxed it, with its middle held. A reconstruction may have been missed.", "The values leave out spin–orbit coupling.", "The remaining notes are on the crystal's structure and ground state.", "In our tests on oxides, the gap in r²SCAN with a U missed measured ones by 0.5 eV on average, and was about as often too wide as too narrow.", "r²SCAN+U can choose the wrong magnetic order, or give one to a crystal that really has none."], "caution": "Some of these results are doubtful; see the notes after them.", "values": {"surface_energy_J_per_m2": 1.32, "ionisation_energy_eV": 5.66, "electron_affinity_eV": 4.14, "ionisation_energy_hse06_eV": 6.48, "electron_affinity_hse06_eV": 3.46, "gap_at_face_eV": 1.39, "filled_surface_states_above_valence_top_eV": 0.13, "tensile_surface_stress_averaged_over_directions_N_per_m": 2.6, "outer_atoms_move_out_from_slab_middle_A": {"O": 0.0}, "moment_within_spheres_of_topmost_atoms_μB": {"V": 1.43}, "their_moment_within_spheres_in_the_crystal_μB": {"V": 1.53}}, "structure": {"cell": {"a": 4.642, "b": 5.591, "c": 5.062, "beta": 91.29}, "sites": [["Ta", "2e", 0, 0.1758, 0.25], ["V", "2f", 0.5, 0.6532, 0.25], ["O", "4g", 0.224, 0.1158, 0.5813], ["O", "4g", 0.2688, 0.3832, 0.091]], "relaxed_in": "r²SCAN+U (U = 1 eV on V)", "starting_structure": "a calculated one from the Alexandria database", "slab": {"atoms": 72, "thickness_A": 16.8, "surface_cell": {"a": 5.06, "b": 9.28, "gamma": 88.7}}}, "ground_state": {"method": "r²SCAN+U", "program": "dft", "energy_above_hull_meV_per_atom": 0, "magnetic_order": "antiferromagnetic"}, "notes_on_the_results": {"notes": ["In HSE06 the crystal and the slab may have their open shells in different states, so its band edges are less sure.", "In the slab's middle, the orbitals that have a U started from the crystal's own filling. Near its faces they went on from a thinner slab's, which had started from that too. The free atoms were slightly shaken. Some or all of the outer V ions ended in another filling than the crystal's. The outer ions' other fillings weren't searched, and one may lie lower."]}, "run_times": {"this_property": ["The learned potential PET-OMat, first guess at the structure, which DFT may not use (24 atoms): 12 s on 4 vCPUs (AMD EPYC).", "The learned potential PET-OMat, screening and relaxations of candidate slabs, 4 runs: from 70 s (at most 96 atoms, 1 face) to 4.9 min (at most 200 atoms, 4 faces) on 16 vCPUs (AMD EPYC), summing to 13 min.", "r²SCAN+U relaxation in a fixed cell, 9 runs (spin-polarised): from 45 s (24 atoms, 54 k-points, 6 steps) to 17 min (144 atoms, 6 k-points, cell with vacuum, 7 steps) on 16 vCPUs, summing to 36 min.", "r²SCAN+U single point, 12 runs (spin-polarised): from 7 s (24 atoms, 60 k-points) to 3.5 min (96 atoms, 12 k-points, cell with vacuum) on 16 vCPUs, summing to 18 min.", "r²SCAN+U single point with band energies, 3 runs (spin-polarised, cell with vacuum): from 3.9 min (72 atoms, 12 k-points, bands at 22 k-points) to 9.8 min (144 atoms, 6 k-points, bands at 17 k-points) on 16 vCPUs (Intel Xeon), summing to 22 min.", "r²SCAN+U single point with band energies (24 atoms, 36 k-points, bands at 1 k-point, spin-polarised): 48 s on 4 vCPUs (Intel Xeon).", "HSE06 single point with band energies (24 atoms, 36 k-points, bands at 7 k-points, spin-polarised): 72 s on 16 vCPUs (Intel Xeon).", "HSE06 single point (96 atoms, 2 k-points, spin-polarised, cell with vacuum): 2.2 h on 32 vCPUs (Intel Xeon).", "HSE06 single point (48 atoms, 6 k-points, spin-polarised, cell with vacuum): 48 min on 16 vCPUs (Intel Xeon).", "HSE06 single point, unfinished (72 atoms, 6 k-points, spin-polarised, cell with vacuum): 15 h on 16 vCPUs (Intel Xeon).", "Together these used 347 vCPU-hours.", "These runs were for 3 cuts of its faces together."]}}